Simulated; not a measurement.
{"formula": "NiCr2S4", "space_group": "Fd-3m", "property": "relaxed structure and formation energy", "method": {"name": "r²SCAN", "program": "dft", "known_error": "On magnetic metals in our tests, it missed measured formation enthalpies by 0.08 eV per atom and volumes by 2% on average. Its competing phases and elements may have used any of our builds. Put on one zero, their energies agreed within 0.13 meV per atom in nine of ten, but about one magnetic run in fifty ended in another state."}, "notes": ["A learned potential took the relaxation's first steps, and DFT finished it. No distortion of lower symmetry was looked for, except any that an order of spins or orbitals brings, so the crystal may be unstable against one.", "The hull is built from a list of measured and predicted phases of these elements, in the same method. Most of those were relaxed by a learned potential and then loosely by DFT, which in a few left the potential's cell as it was.", "In our tests the cohesive energies of 22 transition metals missed by 0.4 eV per atom on average, and a compound carries its elements' errors in proportion.", "The states at the Fermi level are averaged over about 0.1 eV.", "Without a U, r²SCAN can turn an insulating sulfide or selenide with moments into a metal, as r²SCAN did GaV₄S₈ in our tests, though most such metals had no gap in HSE06 either.", "r²SCAN can give a metal moments that are too large, or that the real one lacks, and can choose the wrong order."], "structure": {"origin_choice": 2, "cell": {"a": 9.797}, "sites": [["Ni", "8a", 0.125, 0.125, 0.125], ["Cr", "16d", 0.5, 0.5, 0.5], ["S", "32e", 0.2562, 0.2562, 0.2562]], "relaxed_in": "r²SCAN", "before_relaxation": {"source": "a calculated one from the Alexandria database", "space_group": "Fd-3m", "origin_choice": 2, "cell": {"a": 9.723}, "sites": [["Ni", "8a", 0.125, 0.125, 0.125], ["Cr", "16d", 0.5, 0.5, 0.5], ["S", "32e", 0.2554, 0.2554, 0.2554]]}}, "values": {"formation_energy_eV_per_atom": -0.888, "energy_above_hull_meV_per_atom": 11, "cohesive_energy_eV_per_atom": 4.24, "band_gap_eV": 0.0, "states_at_fermi_level_per_eV_per_atom": 0.62, "unenhanced_sommerfeld_coefficient_mJ_per_K2_per_mol_of_atoms": 1.45, "density_g_per_cm3": 4.11, "volume_Å3_per_atom": 16.79, "magnetic_order": "ferrimagnetic", "kind_of_order_is_decided_in_this_method": true, "net_moment_μB_per_formula_unit": 4.02, "dimensions_of_bonding": 3, "is_polar": false, "nearest_neighbours_Å": {"Ni–S": 2.23, "Cr–S": 2.39}, "neighbours": {"Ni": "4 S at 2.23 Å [NiS₄ tetrahedron]", "Cr": "6 S at 2.39 Å [CrS₆ octahedron]", "S": "1 Ni at 2.23 Å and 3 Cr at 2.39 Å"}, "shortest_distances_of_other_pairs_Å": {"Cr–Cr": 3.46}, "lowest_mixture_of_other_formulas": [{"formula": "Cr2S3", "space_group": "R-3", "share_of_atoms": 0.714, "formation_energy_eV_per_atom": -1.044, "structure_is_from": "the Materials Project"}, {"formula": "NiS", "space_group": "P6_3/mmc", "share_of_atoms": 0.286, "formation_energy_eV_per_atom": -0.486}], "energy_above_that_mixture_meV_per_atom": -4}, "notes_on_the_results": {"notes": ["Through its 4 S, Ni shares corners with 12 Cr. Through its 6 S, Cr shares edges with 6 Cr, and corners with 6 Ni.", "The formation energy is relative to ferromagnetic fcc Ni, antiferromagnetic bcc Cr and orthorhombic S₈.", "The crystal lies 11 meV per atom above another structure of this formula, one from our own calculations in space group I4_1md. That structure has a formation energy of −0.900 eV per atom and 17.1 Å³ per atom, and is listed with 14 atoms in its primitive cell. On its own mesh of k-points, that structure's gap is 0.2 eV in r²SCAN (a full calculation may find another magnetic order, and a gap that differs by about 1 eV).", "Another structure of this formula, a measured one (COD 1008079) in space group C2/m, lies 1 meV per atom below the crystal, which counts as a tie, and its volume is about 4% smaller.", "The relaxed crystal is itself among the listed phases, one built by analogy with a form of MnCr₂S₄."]}, "run_times": {"relaxation_and_ground_state": ["The learned potential PET-OMat, first guess at the structure, which DFT may not use (14 atoms): 6 s on 4 vCPUs (Intel Xeon).", "r²SCAN single point, 2 runs (14 atoms, spin-polarised): 96 s (6×6×6 k-mesh, light settings) and 1.9 min (4×4×4 k-mesh) on 4 vCPUs (Intel Xeon).", "r²SCAN single point, 2 runs (spin-polarised, light settings): 10 s (14 atoms, 6×6×6 k-mesh) and 54 s (28 atoms, 108 k-points) on 16 vCPUs (AMD EPYC).", "r²SCAN relaxation, 3 runs (spin-polarised): from 7 s (14 atoms, 6×6×6 k-mesh, 5 steps) to 86 s (28 atoms, 36 k-points, 10 steps) on 16 vCPUs, summing to 1.8 min.", "r²SCAN single point, 5 runs (14 atoms): from 7 s (6×6×6 k-mesh, light settings) to 42 s (432 k-points, spin-polarised) on 4 vCPUs (Intel Xeon), summing to 85 s.", "r²SCAN single point, 7 runs (spin-polarised): from 8 s (14 atoms, 6×6×6 k-mesh, light settings) to 66 s (28 atoms, 216 k-points) on 16 vCPUs (AMD EPYC), summing to 2.3 min.", "r²SCAN single point with band energies, 2 runs (14 atoms, 432 k-points, spin-polarised): 6 s (bands at 2 k-points) and 10 s (bands at 45 k-points) on 16 vCPUs (AMD EPYC).", "Together these used 1.8 vCPU-hours."]}}